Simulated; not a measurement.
{"material": "GaN with Gd on 33.3% of the cation sites, as a (0001) film at -1% biaxial strain", "series": ["GaN with 16 X on cation sites, in a cell of 48 formula units, as a film at -1% strain: the element X changes", "GaN with n Gd on cation sites, in a cell of 48 formula units, as a film at -1% strain: the number n changes", "GaN with 16 Gd on cation sites, in a cell of 48 formula units, as a film: the strain changes"], "method": "Plane-wave PAW DFT in our DFT code, with static nuclei, in a neutral periodic cell of 48 formula units, Ga32Gd16N48. Structures were searched with the learned potential PET-MAD, which also proposed the steps, and relaxed on r²SCAN+rVV10's forces at the k-point (¼, ¼, ¼). Values in r²SCAN, PBEsol and LDA are each relaxed again in that functional, on its own lattice, and HSE06's are single points on the r²SCAN+rVV10 structures. Energies, gaps and charges are taken on four k-points that include Γ, after a search for lower electronic states, which also tries spin in the main method, and in the others if the gap is narrow. A gap is between the last filled and the first empty level there, a defect's included. The smooth cutoff is centred at 570 eV, or 510 eV in HSE06. The film is a bulk cell with no surfaces, whose plane is held at this strain from the same composition's stress-free wurtzite phase (positive is tensile). Its height is free. The cations are in one fixed quasi-random arrangement. The 4f shell of Gd is held in the core. Coordinations are Hoppe's effective ones, with their weighted bond lengths. The layered structure is the wurtzite's own cell, relaxed with each column's mean buckling held at zero, so it needn't be a minimum. Two cells' levels are lined up by the mean electrostatic potential at their N atoms. There is no vibrational, surface or interface energy.", "known_errors": ["The checks against measurements give mean differences, for r²SCAN+rVV10 unless another method is named. Our marks were set beforehand. A value's is in brackets, and changes between compositions or stresses have to be within 50% of their size, with 80% going the right way.", "The lattice constant a, against AlScN and GaScN films: 0.8% off on 13 values (mark 1%); the changes are 31% off; 9 of 9 go the right way. This met our marks.", "The ratio c/a, against AlScN, AlBN, GaScN and ZnMgO films: 0.9% off on 20 values (mark 1.5%); the changes are 33% off; 12 of 12 go the right way. This met our marks.", "The HSE06 gap, against AlScN, AlBN, AlYN and ZnMgO films: 12% off on 13 values (mark 10%); the changes are 39% off; 7 of 8 go the right way. This missed our marks.", "The dopant's share past which rock salt is lower than wurtzite, against where it first appears in films: 33% off on 4 values (mark 25%). This missed our marks. It's 49% against 35 to 40% in AlScN, 37% against 58% in ZnMgO, and 19% against 30% in AlCrN.", "Other dopants weren't checked, nor the effects of vacancies or strain.", "VASP's r²SCAN+rVV10 differs by 1% on 7 energies (of 339 meV per formula unit on average).", "In undoped crystals, on 33 energies (of 350 meV per formula unit on average), the differences from the RPA are 3% for r²SCAN+rVV10, 5% for r²SCAN, 9% for PBEsol, 6% for LDA and 4% for HSE06.", "A doped cell's stress-free phases are searched twice, the second time harder. So a lower form may remain.", "Another quasi-random arrangement of the dopants changed 36 energies between phases by 5% on average, and 27 meV per formula unit at most."], "energy_over_the_wurtzite_phase_meV_per_formula_unit": {"layered hexagonal (held flat)": {"r²SCAN+rVV10": 388.8, "r²SCAN": 371.5, "PBEsol": 365.3, "LDA": 387.0, "HSE06": 380.7, "methods_agree_on_the_sign": "yes"}}, "lowest_of_these": {"r²SCAN+rVV10": "wurtzite", "r²SCAN": "wurtzite", "PBEsol": "wurtzite", "LDA": "wurtzite", "HSE06": "wurtzite"}, "changes": {"from": "GaN with Gd on 33.3% of the cation sites, as a (0001) film at 0% biaxial strain", "the layered hexagonal (held flat) phase's energy over the wurtzite phase's, in meV per formula unit": {"r²SCAN+rVV10": 34.7, "r²SCAN": 27.1, "PBEsol": 34.4, "LDA": 37.1, "HSE06": 27.6, "methods_agree_on_the_sign": "yes"}, "the wurtzite phase's gap, in eV": {"r²SCAN+rVV10": 0.03, "r²SCAN": 0.03, "PBEsol": 0.03, "LDA": 0.03, "HSE06": 0.03, "methods_agree_on_the_sign": "too close to tell"}, "the wurtzite phase's last filled and first empty levels, in eV": {"HSE06": [0.0, 0.04]}}, "phases": {"wurtzite": {"search": "PET-MAD relaxed 17 starts, of which 17 kept this phase, and r²SCAN+rVV10 refined 1.", "r²SCAN+rVV10": {"a_A": 3.37, "c_A": 5.41, "c_over_a": 1.605, "mean_u": 0.3825, "least_and_most_buckling_of_a_column_A": [0.36, 0.81], "volume_per_cation_site_A3": 26.61, "by_element": {"Ga": {"coordination": 3.9, "bond_A": 1.968, "bader_charge_e": 1.61}, "Gd": {"coordination": 4.0, "bond_A": 2.255, "bader_charge_e": 1.87}, "N": {"coordination": 3.5, "bond_A": 2.015, "bader_charge_e": -1.7}}, "mean_stress_in_the_plane_GPa": -2.3}, "r²SCAN": {"a_A": 3.379, "c_A": 5.425}, "PBEsol": {"a_A": 3.371, "c_A": 5.403}, "LDA": {"a_A": 3.339, "c_A": 5.355}, "gap_eV": {"r²SCAN+rVV10": 2.12, "r²SCAN": 2.13, "PBEsol": 1.7, "LDA": 1.85, "HSE06": 2.93}}, "layered hexagonal (held flat)": {"r²SCAN+rVV10": {"a_A": 3.37, "c_A": 5.558, "c_over_a": 1.649, "mean_u": 0.5, "least_and_most_buckling_of_a_column_A": [0.0, 0.0], "volume_per_cation_site_A3": 27.33, "by_element": {"Ga": {"coordination": 3.2, "bond_A": 1.883, "bader_charge_e": 1.6}, "Gd": {"coordination": 4.1, "bond_A": 2.243, "bader_charge_e": 1.89}, "N": {"coordination": 2.7, "bond_A": 1.924, "bader_charge_e": -1.7}}, "mean_stress_in_the_plane_GPa": -10.6}, "r²SCAN": {"a_A": 3.379, "c_A": 5.678}, "PBEsol": {"a_A": 3.371, "c_A": 5.525}, "LDA": {"a_A": 3.339, "c_A": 5.457}, "gap_eV": {"r²SCAN+rVV10": 1.59, "r²SCAN": 1.45, "PBEsol": 1.24, "LDA": 1.39, "HSE06": 2.36}, "last_filled_and_first_empty_levels'_shifts_from_the_wurtzite_phase_eV": {"HSE06": [0.42, -0.15]}}}, "r²SCAN+rVV10_structure_of_the_wurtzite_phase": {"cell_A": [[10.111, 0.0, 0.0], [0.0, 11.675, 0.0], [0.0, 0.0, 10.821]], "fractional_positions": {"Ga": "0.9988 0.0160 0.9938; 0.1684 0.2411 0.9984; 0.9979 0.1566 0.2455; 0.9930 0.0124 0.5025; 0.1467 0.2572 0.5014; 0.9919 0.1715 0.7486; 0.1619 0.4127 0.7511; 0.9914 0.6723 0.2662; 0.1561 0.9293 0.2630; 0.9875 0.4953 0.5158; 0.9908 0.6700 0.7434; 0.1560 0.9201 0.7498; 0.3335 0.1698 0.2640; 0.5099 0.4052 0.2592; 0.5176 0.2494 0.4934; 0.3337 0.4941 0.0119; 0.4990 0.7451 0.9936; 0.5203 0.9222 0.2602; 0.5180 0.7496 0.5057; 0.5091 0.9090 0.7400; 0.8300 0.2448 0.9895; 0.6763 0.1580 0.2629; 0.6818 0.9952 0.5013; 0.8335 0.2482 0.5060; 0.6759 0.1608 0.7383; 0.8300 0.4122 0.7450; 0.6514 0.4990 0.9944; 0.8445 0.9214 0.2602; 0.6827 0.5022 0.5075; 0.8305 0.7516 0.5100; 0.6735 0.6692 0.7417; 0.8420 0.9243 0.7416", "Gd": "0.1540 0.4047 0.2400; 0.9889 0.4900 0.9758; 0.1355 0.7609 0.0176; 0.1567 0.7569 0.4907; 0.3350 0.9919 0.0154; 0.5075 0.2571 0.0149; 0.3472 0.0051 0.4794; 0.3252 0.1606 0.7378; 0.5124 0.4140 0.7436; 0.3465 0.6735 0.2339; 0.3356 0.4898 0.4877; 0.3342 0.6731 0.7639; 0.6709 0.0005 0.9975; 0.8267 0.4085 0.2541; 0.8144 0.7566 0.9872; 0.6758 0.6711 0.2547", "N": "0.0001 0.0006 0.1832; 0.1668 0.2185 0.1804; 0.9912 0.1703 0.4330; 0.1343 0.4142 0.4452; 0.0001 0.0110 0.6847; 0.1388 0.2591 0.6823; 0.9994 0.1768 0.9336; 0.1856 0.4019 0.9433; 0.9885 0.5255 0.1814; 0.1519 0.7635 0.2341; 0.9722 0.6519 0.4470; 0.1456 0.9418 0.4375; 0.9966 0.4993 0.7048; 0.1461 0.7589 0.7041; 0.9840 0.6666 0.9187; 0.1494 0.9351 0.9300; 0.3422 0.0009 0.2353; 0.5080 0.2388 0.2239; 0.3283 0.2020 0.4462; 0.5362 0.4094 0.4409; 0.3328 0.9718 0.6905; 0.5191 0.2323 0.6721; 0.3293 0.1679 0.9444; 0.4886 0.4316 0.9452; 0.3493 0.4783 0.2017; 0.5193 0.7807 0.1680; 0.3570 0.6782 0.4463; 0.5370 0.9035 0.4371; 0.3161 0.4924 0.6935; 0.5222 0.7524 0.6824; 0.3268 0.6619 0.9855; 0.5027 0.8944 0.9177; 0.6797 0.0017 0.2097; 0.8346 0.2278 0.1749; 0.6774 0.1599 0.4441; 0.8339 0.4105 0.4631; 0.6739 0.9975 0.6858; 0.8330 0.2489 0.6871; 0.6768 0.1722 0.9170; 0.7969 0.4022 0.9281; 0.6484 0.4919 0.1752; 0.8553 0.7676 0.1943; 0.6755 0.6640 0.4598; 0.8431 0.9157 0.4457; 0.6920 0.5128 0.6844; 0.8339 0.7583 0.6934; 0.6395 0.6517 0.9230; 0.8544 0.9338 0.9199"}}, "run_times": ["one phase's search with PET-MAD, and its r²SCAN+rVV10 relaxations in our DFT code, 2 runs (96 atoms): 214 to 396 s each on 4 vCPUs (AMD EPYC).", "one phase's r²SCAN+rVV10 relaxations in our DFT code as a clamped film, with starts and steps from PET-MAD (96 atoms): 165 s on 8 vCPUs (Intel Xeon).", "one route's r²SCAN+rVV10 relaxations and elastic bands in our DFT code, with starts and steps from PET-MAD (96 atoms): 1,504 s on 8 vCPUs (AMD EPYC 9755).", "r²SCAN+rVV10 single points in our DFT code, with a search for lower electronic states and Bader charges (96 atoms): 732 s on 8 vCPUs (AMD EPYC 9755).", "the phases, bands and saddle relaxed again in r²SCAN, in our DFT code, with steps from PET-MAD (96 atoms): 1,260 s on 8 vCPUs (AMD EPYC 9755).", "r²SCAN single points in our DFT code, with a search for lower electronic states (96 atoms): 385 s on 8 vCPUs (AMD EPYC 9755).", "the phases, bands and saddle relaxed again in PBEsol, in our DFT code, with steps from PET-MAD (96 atoms): 508 s on 8 vCPUs (AMD EPYC 9755).", "PBEsol single points in our DFT code, with a search for lower electronic states (96 atoms): 239 s on 8 vCPUs (AMD EPYC 9755).", "the phases, bands and saddle relaxed again in LDA, in our DFT code, with steps from PET-MAD (96 atoms): 680 s on 8 vCPUs (AMD EPYC 9755).", "LDA single points in our DFT code, with a search for lower electronic states (96 atoms): 197 s on 8 vCPUs (AMD EPYC 9755).", "HSE06 single points in our DFT code, with a search for lower electronic states (96 atoms): 34 s on one H100."]}